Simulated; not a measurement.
{"material": "amorphous Si₆₅Al₂₂Y₁₃ oxynitride with 48% N", "family": "silicate glasses and oxynitrides", "design": {"base": "Si", "second": "Al", "second_percent": 22, "third": "Y", "third_percent": 13, "fourth": null, "fourth_percent": 0, "nitrogen": 48}, "nominal_atomic_percent": {"Al": 8.9, "N": 28.58, "O": 30.96, "Si": 26.3, "Y": 5.26}, "method": "One cell of this glass, which learned potentials quenched from the melt and DFT then relaxed. One cell's values scatter about the glass's. Springs kept the hot anions from pairing. So fast a quench leaves more disorder than a real glass has, and the composition may really crystallise or unmix. VASP then calculated the cells in r²SCAN+rVV10 at one k-point, without spin. A cell counts as relaxed if no force is over 0.15 eV/Å. A learned potential proposes how the ions follow a strain or a field, and directions in which it slides are pinned. That can leave one cell's modulus a fifth too high. The moduli are Voigt's averages, an upper bound. Neighbours are counted within 1.32 times the cation's usual distance to its three nearest anions, and their means are over the cations. The mean bond length averages each kind of bond's median. The formation energy is from the elements' crystals and molecules, whose runs had their own cutoff and k-meshes, with no correction. The electrons' responses are plain r²SCAN's. The spectrum is of independent electrons on a finer mesh, with the empty bands raised by HSE06's shift. Tauc's line is fitted where α is 30,000 to 200,000 per cm, and no gap is given where it ends well below the cells' lowest transitions. The index is at 633 nm, from ε∞ in a finite field, with that spectrum's dispersion.", "check_against_measurements": {"summary": "Against measurements on dense films and bulk glasses of oxides and oxynitrides, this method's mean error, and its root-mean-square error in a change, were: density 1% low and 5% (45 cases); Young's modulus 18% low and 21% (29 cases); index 1% high and 3% (34 cases); dielectric constant κ 3% low and 37% (76 cases); Tauc gap 13% low and 23% (31 cases, and 1 with no value). Over amorphous materials of all sorts, they were 1% high and 2% for 50 bond lengths, and 1% high and 13% for 53 coordination numbers. No formation energy or thermal conductivity was compared.", "properties": {"density": {"bar": "met", "least_change_taken_as_resolved": "12%"}, "Young's modulus": {"bar": "missed, with an error in a change of 21% (23% among films), against a bar of 11% and 64% for predicting no change", "least_change_taken_as_resolved": "26%"}, "refractive index": {"bar": "missed, with an error in a change of 4.1% among films, against a bar of 3.5% and 19% for predicting no change", "least_change_taken_as_resolved": "7%"}, "dielectric constant κ": {"bar": "missed, with an error in a change of 37% (45% among films), against a bar of 15% and 90% for predicting no change", "least_change_taken_as_resolved": "45%"}, "Tauc gap": {"bar": "missed, with an error in a change of 23%, against a bar of 9% and 39% for predicting no change", "least_change_taken_as_resolved": "26%"}, "mean bond length": {"bar": "missed, with an error in a change of 2.7% among films, against a bar of 2% and 22% for predicting no change", "least_change_taken_as_resolved": "4%"}, "mean coordination number": {"bar": "missed, with an error in a change of 13% (15% among films), against a bar of 10% and 69% for predicting no change", "least_change_taken_as_resolved": "17%"}}}, "atoms_in_the_cell": {"Al": 9, "N": 28, "O": 31, "Si": 26, "Y": 5}, "density_g_per_cm3": 3.274, "youngs_modulus_gpa": 160.462, "mean_coordination": 4.475, "mean_bond_length_angstrom": 1.875, "formation_energy_ev_per_atom": -2.175, "bulk_modulus_gpa": 119.606, "shear_modulus_gpa": 62.857, "failures": [], "structure_from_the_learned_potential": {"cubic_cell_side_angstrom": 10.565, "positions_angstrom": {"Al": [[5.195, 8.517, 5.624], [8.597, 8.039, 2.324], [6.231, 5.96, 6.458], [4.852, 0.369, 4.407], [9.698, 6.352, 10.487], [10.466, 1.401, 10.007], [1.626, 4.436, 4.133], [2.038, 1.368, 4.21], [8.122, 8.758, 5.887]], "N": [[0.035, 0.755, 8.099], [8.275, 9.831, 1.761], [5.564, 6.783, 4.619], [6.786, 7.498, 1.991], [7.099, 8.43, 9.953], [5.625, 10.306, 5.905], [6.585, 3.596, 9.31], [8.184, 10.276, 7.073], [2.573, 7.91, 9.351], [1.901, 7.716, 4.432], [9.66, 7.641, 5.623], [2.356, 3.86, 5.713], [0.218, 5.58, 3.872], [8.737, 3.56, 3.156], [1.122, 9.272, 6.549], [6.733, 7.828, 6.746], [3.7, 8.165, 6.708], [3.84, 1.895, 4.498], [1.677, 10.415, 3.348], [2.449, 8.464, 1.702], [9.163, 10.536, 9.941], [4.072, 2.163, 9.74], [5.925, 6.204, 8.471], [2.889, 0.071, 8.042], [6.284, 0.845, 3.132], [3.259, 4.97, 3.299], [5.132, 4.336, 5.506], [9.523, 7.98, 0.625]], "O": [[4.264, 2.424, 7.153], [9.552, 5.246, 1.373], [7.14, 2.002, 6.125], [9.735, 8.526, 8.251], [2.709, 5.883, 0.663], [2.778, 5.293, 8.351], [10.405, 3.521, 6.595], [1.932, 2.595, 8.167], [3.993, 1.217, 1.631], [6.068, 4.91, 3.138], [5.413, 9.743, 1.087], [8.362, 5.44, 9.705], [7.75, 9.25, 4.228], [2.433, 3.33, 1.203], [0.451, 6.104, 9.418], [0.797, 2.661, 3.628], [5.047, 8.989, 8.711], [1.459, 1.386, 5.994], [4.683, 7.362, 0.357], [6.4, 1.636, 0.5], [1.61, 1.075, 0.15], [9.936, 1.876, 1.396], [6.291, 1.047, 8.417], [10.194, 8.212, 3.096], [8.28, 6.279, 3.515], [7.614, 4.841, 7.076], [8.992, 1.039, 3.742], [9.533, 2.833, 9.554], [4.776, 4.372, 1.019], [1.247, 6.934, 7.083], [4.119, 9.3, 4.008]], "Si": [[3.326, 1.714, 8.272], [1.792, 6.478, 8.669], [3.912, 3.117, 5.7], [0.194, 7.269, 4.277], [7.831, 10.524, 3.202], [5.838, 2.1, 9.562], [2.602, 8.996, 3.32], [6.638, 6.475, 3.257], [3.509, 8.97, 8.241], [9.353, 10.173, 8.302], [2.964, 1.913, 0.571], [7.191, 5.061, 8.666], [4.709, 5.278, 4.146], [2.219, 8.061, 6.03], [1.319, 2.997, 6.693], [3.332, 4.66, 1.625], [6.697, 0.561, 6.861], [6.303, 7.938, 8.461], [10.538, 8.064, 6.95], [5.54, 0.695, 1.574], [9.845, 2.251, 2.979], [8.463, 9.229, 0.153], [1.351, 0.21, 7.217], [9.404, 5.12, 3.014], [5.986, 8.261, 0.727], [3.04, 7.529, 0.475]], "Y": [[4.431, 4.871, 9.542], [8.298, 3.49, 0.548], [8.764, 2.705, 7.524], [0.498, 9.725, 1.541], [6.762, 2.936, 4.228]]}}, "structure_relaxed_by_dft": {"cubic_cell_side_angstrom": 10.536, "positions_angstrom": {"Al": [[5.18, 8.495, 5.603], [8.574, 8.023, 2.325], [6.201, 5.935, 6.439], [4.838, 0.372, 4.392], [9.678, 6.323, 10.466], [10.446, 1.388, 9.965], [1.623, 4.433, 4.138], [2.05, 1.382, 4.196], [8.095, 8.721, 5.865]], "N": [[0.037, 0.754, 8.068], [8.26, 9.816, 1.752], [5.539, 6.793, 4.588], [6.762, 7.484, 1.966], [7.08, 8.405, 9.913], [5.604, 10.282, 5.888], [6.577, 3.586, 9.291], [8.158, 10.236, 7.042], [2.551, 7.876, 9.312], [1.898, 7.693, 4.404], [9.629, 7.615, 5.608], [2.355, 3.864, 5.712], [0.216, 5.565, 3.864], [8.712, 3.543, 3.15], [1.132, 9.231, 6.542], [6.708, 7.8, 6.723], [3.699, 8.119, 6.69], [3.856, 1.915, 4.485], [1.677, 10.402, 3.342], [2.44, 8.461, 1.682], [9.138, 10.508, 9.906], [4.064, 2.154, 9.725], [5.897, 6.183, 8.447], [2.889, 0.071, 8.012], [6.267, 0.825, 3.125], [3.246, 4.969, 3.301], [5.12, 4.36, 5.515], [9.504, 7.954, 0.626]], "O": [[4.268, 2.435, 7.149], [9.552, 5.209, 1.365], [7.118, 2.011, 6.108], [9.712, 8.496, 8.23], [2.686, 5.861, 0.66], [2.772, 5.258, 8.317], [10.365, 3.502, 6.558], [1.922, 2.586, 8.153], [3.983, 1.218, 1.638], [6.052, 4.901, 3.129], [5.379, 9.716, 1.056], [8.322, 5.439, 9.702], [7.74, 9.19, 4.197], [2.405, 3.32, 1.209], [0.433, 6.055, 9.37], [0.799, 2.666, 3.63], [5.028, 8.964, 8.691], [1.472, 1.387, 5.97], [4.659, 7.316, 0.338], [6.392, 1.632, 0.504], [1.611, 1.066, 0.14], [9.926, 1.833, 1.41], [6.288, 1.044, 8.4], [10.167, 8.207, 3.09], [8.261, 6.271, 3.477], [7.606, 4.836, 7.066], [8.969, 1.025, 3.755], [9.525, 2.831, 9.542], [4.757, 4.34, 1.031], [1.245, 6.892, 7.044], [4.104, 9.279, 4.0]], "Si": [[3.321, 1.711, 8.253], [1.776, 6.441, 8.63], [3.91, 3.129, 5.698], [0.188, 7.254, 4.262], [7.81, 10.484, 3.195], [5.826, 2.098, 9.539], [2.59, 8.974, 3.306], [6.615, 6.474, 3.236], [3.493, 8.94, 8.212], [9.326, 10.145, 8.269], [2.956, 1.911, 0.575], [7.164, 5.057, 8.652], [4.693, 5.287, 4.143], [2.226, 8.023, 6.002], [1.316, 2.994, 6.679], [3.31, 4.646, 1.636], [6.683, 0.561, 6.838], [6.285, 7.915, 8.431], [10.51, 8.03, 6.929], [5.528, 0.686, 1.571], [9.823, 2.234, 2.986], [8.444, 9.197, 0.147], [1.351, 0.209, 7.187], [9.384, 5.102, 3.002], [5.956, 8.233, 0.702], [3.015, 7.508, 0.463]], "Y": [[4.405, 4.88, 9.538], [8.277, 3.469, 0.557], [8.729, 2.726, 7.521], [0.485, 9.737, 1.541], [6.727, 2.924, 4.207]]}}, "run_times": ["melt and quench on the learned potential PET-MAD-S 1.6 (with VASP's single points, to correct its pressure), 6 runs (99 to 104 atoms): 5,403 to 7,793 s each on 4 vCPUs (AMD EPYC).", "r²SCAN+rVV10 relaxation in VASP, 6 runs (99 to 104 atoms): 174 to 366 s each on 16 vCPUs (AMD EPYC, Intel Xeon).", "r²SCAN response to a field in VASP, 4 runs (99 to 104 atoms): 520 to 1,455 s each on 16 vCPUs (AMD EPYC, Intel Xeon).", "r²SCAN+rVV10 force constants in VASP, 4 runs (99 to 104 atoms): 359 to 580 s each on 16 vCPUs (AMD EPYC, Intel Xeon).", "r²SCAN+rVV10 elastic constants in VASP, 6 runs (99 to 104 atoms): 588 to 870 s each on 16 vCPUs (AMD EPYC, Intel Xeon).", "HSE06 levels in VASP, 4 runs (99 to 104 atoms): 107 to 165 s each on 16 vCPUs (AMD EPYC, Intel Xeon).", "r²SCAN optical spectrum in VASP, 4 runs (99 to 104 atoms): 422 to 810 s each on 16 vCPUs (AMD EPYC, Intel Xeon)."]}